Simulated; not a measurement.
{"formula": "Rb2NaRh3F12", "space_group": "R-3m", "property": "electric field gradients and quadrupole couplings", "method": {"name": "r²SCAN", "program": "dft", "known_error": "In our tests on 74 crystals, 83 quadrupole couplings of various elements lay typically 10% from the measured ones, and within 25% four times in five, though small ones can be far off."}, "notes": ["The gradients are for atoms at rest. Vzz is the tensor's principal value of largest size. A coupling is the size of eQVzz/h, for the isotope's tabulated quadrupole moment Q (Stone, IAEA, INDC(NDS)-0833, 2021). A site's number counts its element's sites in the structure's order.", "The remaining notes are on the crystal's structure and ground state.", "In our tests on compounds of Rh, Ir, Pd, Pt or Au with oxygen or a halogen, the gap in r²SCAN was typically 30 to 50% narrower than HSE06's, which may itself be too wide."], "structure": {"cell": {"a": 7.334, "c": 18.503}, "sites": [["Rb", "6c", 0, 0, 0.3686], ["Na", "3a", 0, 0, 0], ["Rh", "9d", 0.5, 0, 0.5], ["F", "18h", 0.1383, 0.8617, 0.1816], ["F", "18h", 0.153, 0.847, 0.9389]], "relaxed_in": "r²SCAN", "starting_structure": "a calculated one from the Alexandria database"}, "values": {"sites": {"Rb": {"Vzz_1e21_V_per_m2": -0.23, "asymmetry": 0.0, "isotope": "87Rb", "quadrupole_coupling_size_MHz": 0.753, "highest_NQR_line_MHz": 0.376}, "Na": {"Vzz_1e21_V_per_m2": 0.73, "asymmetry": 0.0, "Vzz_axis": "along c", "isotope": "23Na", "quadrupole_coupling_size_MHz": 1.83, "highest_NQR_line_MHz": 0.914}, "Rh": {"Vzz_1e21_V_per_m2": -11.9, "asymmetry": 0.05}, "F1": {"Vzz_1e21_V_per_m2": 16.6, "asymmetry": 0.71}, "F2": {"Vzz_1e21_V_per_m2": 16.0, "asymmetry": 0.05}}}, "ground_state": {"method": "r²SCAN", "program": "dft", "energy_above_hull_meV_per_atom": 31, "magnetic_order": "none"}, "run_times": {"this_property": ["r²SCAN single point with electric field gradients (18 atoms, 5×5×5 k-mesh): 28 s on 4 vCPUs (Intel Xeon)."]}}